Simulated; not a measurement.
{"fragment": "Hf(CH3)Cp2", "formula": "HfC11H13", "abbreviations": {"Cp": "cyclopentadienyl, C5H5"}, "face": "HfN(100)", "about": "Part of a network of reactions for the thermal atomic layer deposition of HfN on itself. The slab was cut from the crystal at rev-vdW-DF2's lattice (a = 4.529 Å), and is 6.9 Å thick, with its lowest 50% of atoms held and Hf and N outermost. In rev-vdW-DF2 it had the lowest surface energy of 6 endings with the film's own formula, of 6 low-index faces that aren't polar, each in its smallest cell. In rev-vdW-DF2's tests of this slab with Cl, CO and an adatom, a finer k-mesh than the energies' moved an energy of adsorption by up to 0.02 eV (1.1%), a wider cell (where the site was the same) by 0.01 eV (0.6%), and more held layers by 0.07 eV (3.0%), where the percentages are of those energies' mean size. Its low work function can bring the program's warning of density in the vacuum, but 7.5 Å more vacuum moved the energies of NH₃, NH₂ and Br by at most 0.001 eV (0.1% of their binding). Vibrations are taken on a rigid slab, so by the reduced mass the stretch of a bond to one of its N, other than H's, can be a quarter or more too low.", "method": "Plane-wave PAW DFT. rev-vdW-DF2 made the structures and vibrations, from starts that learned potentials proposed, and r²SCAN+rVV10, optB88-vdW and RPBE are single points on those structures. optB88-vdW is close kin to rev-vdW-DF2, so their agreement shows little, and RPBE has no dispersion, so it binds large fragments too weakly. A star marks what is adsorbed. Each fragment is alone in its cell on a clean face, where a film that grows is crowded and rough. Energies are electronic, with no zero-point energy unless they say so. The slab is Hf60N60, with its lowest 60 atoms held, in a cell of 1.54 nm² by 25 Å, with a dipole correction. Its k-mesh is 2×2 shifted for structures and 3×3 shifted for energies, which are extrapolated from a Gaussian smearing of 0.2 eV. Each energy had a search for lower electronic states. rev-vdW-DF2's also tested for a magnet, and the other methods have spin only where it found one. Free molecules and solids were relaxed in rev-vdW-DF2 too, in cells and meshes of their own, and each method has one cutoff for them and the slab. Atoms count as bonded within 1.22 times the sum of their covalent radii plus 0.1 Å, and hollows of different stacking aren't told apart. Wavenumbers are with the slab held still, so by the reduced mass the stretch of a bond to one of its atoms is too low, by up to about half where that atom is much the lighter.", "search": "The learned potential PET-MAD relaxed 112 starts, which were made by docking it at random sites. It then tried 96 changes to the lowest. Another learned potential relaxed 144 more starts. DFT relaxed 3 of the proposed structures.", "known_errors": ["Against 9 binding energies of H, O and small molecules on Ru, Rh and Ir, derived from measurements, the mean absolute error was 0.33 eV (29% of the mean size) in rev-vdW-DF2, 0.49 (43%) in r²SCAN+rVV10, 0.33 (29%) in optB88-vdW and 0.29 (25%) in RPBE. In rev-vdW-DF2, all of them were too strong. RPBE's error is mostly that of NH₃ and two alkanes, which it binds too weakly or not at all. In rev-vdW-DF2, 7 differences between them of over 0.2 eV (0.61 on average) were 25% off, and 100% had the right sign. So rev-vdW-DF2 missed our pass mark (0.2 eV and 25%, with differences under 50% off and 85% right in sign). Trends between faces are barely tested. No measured case had a halogen, a precursor or a large ligand, or was on Mo or a compound.", "In all 26 whole reactions that were checked against tabulated enthalpies (of metal halides, carbonyls and RuO₄), all four methods put the way from the gaseous precursor to the film too far uphill, by a mean 1.6 to 1.9 eV a molecule (47% to 57% of the mean size). Their spread doesn't show this error, and how it's shared among the steps is unknown.", "A random 75 early fragments were searched again, about three times as hard and from another seed. In rev-vdW-DF2 that found a state over 0.1 eV lower (3% of a mean formation energy) in 6 of them, by at most 0.8 eV. The larger ones among them had had about 50 to 65 starts on PET-MAD, where later ones have 112."], "first_starts_that_became_something_else_on_PET-MAD": {"HfH(cyclo[CCHCHCHCH])(CH3)(Cp)*": 2, "Hf(cyclo[CH2CHCHCHCHCH])(Cp)* + H*": 1, "Hf(CH3CHCHCHCHCH)(Cp)*": 1}, "formation_energy_eV": {"reaction": "Hf(solid) + 11 CH4(g) → Hf(CH3)Cp2* + 15.5 H2(g)", "rev-vdW-DF2": 9.11, "r²SCAN+rVV10": 10.0, "optB88-vdW": 8.86, "RPBE": 12.77, "range": "3.91 eV, 38% of their mean size (1.14 eV without RPBE)", "signs": "agree"}, "in_rev-vdW-DF2": {"bonded": "Hf to 4 Hf and 1 N; C to 1 Hf (×3); H to 1 Hf (×2)", "bonds_to_the_slab_Å": {"Hf1–N(s)": [2.34], "Hf1–Hf(s)": [3.36, 3.37, 3.43, 3.44], "C2–Hf(s)": [2.44], "C12–Hf(s)": [2.61], "H13–Hf(s)": [2.22], "C22–Hf(s)": [2.61], "H23–Hf(s)": [2.21]}, "own_bonds_Å": {"Hf1–C2": 2.41, "Hf1–C6": 2.62, "Hf1–C8": 2.58, "C6–C8": 1.43, "Hf1–C10": 2.52, "C8–C10": 1.41, "Hf1–C12": 2.5, "C10–C12": 1.45, "Hf1–C14": 2.57, "C6–C14": 1.4, "C12–C14": 1.43, "Hf1–C16": 2.61, "Hf1–C18": 2.57, "C16–C18": 1.43, "Hf1–C20": 2.52, "C18–C20": 1.41, "Hf1–C22": 2.51, "C20–C22": 1.44, "Hf1–C24": 2.58, "C16–C24": 1.4, "C22–C24": 1.43}, "bader_charge_e": -0.3, "bader_charges_e": {"Hf1": 1.73, "C2": -0.56, "C6": -0.12, "C8": -0.13, "C10": -0.19, "C12": -0.34, "C14": -0.11, "C16": -0.12, "C18": -0.13, "C20": -0.19, "C22": -0.34, "C24": -0.11}, "work_function_eV": {"clean": 2.87, "with_it": 2.59}, "d_band_centre_of_the_bonded_atoms_when_clean_eV": 1.44, "largest_move_of_a_slab_atom_Å": 0.15, "wavenumbers_cm-1": "35 55 59 85 97 98 143 150 170 190 211 231 236 263 279 290 308 322 349 515 570 581 591 597 630 721 727 776 800 809 811 824 829 830 864 879 909 910 914 960 963 1011 1013 1034 1047 1057 1063 1117 1121 1146 1222 1226 1320 1327 1364 1371 1402 1404 1410 1431 1432 1434 2801 2862 2885 2888 3004 3128 3133 3142 3146 3147 3149 3158 3173", "poses_and_their_eV_above_it_on_the_structures_mesh": [["Hf to 4 Hf and 1 N; C to 1 Hf (×3); H to 1 Hf (×2)", 0.0], ["Hf to 4 Hf and 1 N; C to 1 Hf (×3); H to 1 Hf (×3)", 0.0]], "structure_Å": "Hf1 0.00 0.00 2.46; C2 2.07 -1.23 2.45; H3 2.19 -1.32 3.54; H4 3.02 -0.76 2.13; H5 2.11 -2.30 2.12; C6 0.92 1.25 4.57; H7 1.12 0.71 5.49; C8 -0.32 1.86 4.21; H9 -1.20 1.93 4.83; C10 -0.17 2.47 2.94; H11 -0.88 3.12 2.44; C12 1.18 2.20 2.50; H13 1.76 2.87 1.84; C14 1.83 1.46 3.53; H15 2.87 1.14 3.50; C16 -0.64 -1.41 4.56; H17 -0.06 -1.34 5.47; C18 -1.77 -0.61 4.22; H19 -2.24 0.13 4.85; C20 -2.25 -1.02 2.95; H21 -3.17 -0.69 2.46; C22 -1.39 -2.08 2.50; H23 -1.72 -2.90 1.83; C24 -0.41 -2.32 3.51; H25 0.36 -3.08 3.47; Hf(s) -1.94 1.16 -0.03; Hf(s) 1.22 1.94 -0.10; Hf(s) -1.14 -1.99 -0.10; Hf(s) 1.98 -1.19 0.02; N(s) 0.02 -0.01 0.12"}, "run_times": ["a search for a fragment's poses with the learned potential PET-MAD (145 atoms): 822 s on 16 vCPUs (AMD EPYC).", "relaxations with a learned potential, and not DFT (145 atoms): 30 s on one shared H100.", "rev-vdW-DF2 relaxation of a slab, 4 runs (120 to 145 atoms): 125 to 1,511 s each on 16 vCPUs (AMD EPYC, Intel Xeon).", "a run of the DFT code that needed more memory, 2 runs (120 to 145 atoms): 488 to 1,107 s each on 16 vCPUs (Intel Xeon).", "rev-vdW-DF2 single point on a slab, with a search for lower electronic states, 2 runs (120 to 145 atoms): 642 to 928 s each on 32 vCPUs (AMD EPYC).", "r²SCAN+rVV10 single point on a slab, with a search for lower electronic states, 2 runs (120 to 145 atoms): 495 to 899 s each on 16 vCPUs (AMD EPYC, Intel Xeon).", "optB88-vdW single point on a slab, with a search for lower electronic states, 2 runs (120 to 145 atoms): 215 to 219 s each on 16 vCPUs (AMD EPYC).", "RPBE single point on a slab, with a search for lower electronic states, 2 runs (120 to 145 atoms): 154 to 162 s each on 16 vCPUs (AMD EPYC).", "rev-vdW-DF2 single point on a slab, with a search for lower electronic states (120 atoms): 70 s on 16 vCPUs (AMD EPYC).", "rev-vdW-DF2 force constants of an adsorbate by finite differences in the DFT code, 5 runs (145 atoms): 1,376 to 2,702 s each on 16 vCPUs (AMD EPYC, Intel Xeon)."]}